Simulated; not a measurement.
{"formula": "Cs3Ca4F12", "space_group": "Im-3m", "property": "plasma frequency and Fermi velocity", "method": {"name": "r²SCAN", "program": "The DFT code and BoltzTraP2 26.3.1", "known_error": "In our tests on 28 metals, its plasma frequencies missed the measured ones by 13% in the median and were mostly too high, most of all in the magnets Fe and FeSn, at 1.7 and 2.6 times the measured."}, "notes": ["BoltzTraP2 interpolated the bands from 72 irreducible k-points. The sums over the Fermi surface are at 300 K, without spin–orbit coupling. The plasma frequency is Drude's, unscreened. All electrons are taken to have one mean free path λ, which isn't calculated. Correlations that make electrons heavier are left out.", "These are the figures of the magnetic order that is given, and can change much with that order.", "The remaining notes are on the crystal's structure and ground state.", "r²SCAN can give a metal moments that are too large, or that the real one lacks, and can choose the wrong order."], "caution": "The crystal's structure or ground state is in some doubt; see the notes after the results.", "structure": {"cell": {"a": 9.037}, "sites": [["Cs", "6b", 0, 0.5, 0.5], ["Ca", "8c", 0.25, 0.25, 0.25], ["F", "24h", 0, 0.258, 0.258]], "relaxed_in": "r²SCAN", "starting_structure": "a calculated one from the Alexandria database"}, "values": {"plasma_frequency_eV": 0.56, "rms_fermi_velocity_1e5_m_per_s": 0.48, "resistivity_times_mean_free_path_1e-16_ohm_m2": 80.0, "spin_polarisation_of_current_percent": -100}, "ground_state": {"method": "r²SCAN", "program": "dft", "energy_above_hull_meV_per_atom": 80, "magnetic_order": "ferromagnetic", "kind_of_order_is_decided_in_this_method": false}, "notes_on_the_results": {"notes": ["The mean plasma frequency is 0.01 eV for the majority spin and 0.56 eV for the minority spin, which add in squares. In these sums the two spins have 0.00 and 1.03 states per eV and atom. With one relaxation time, the current's spin polarisation is 100%, in favour of the minority spin.", "The remaining notes are on the crystal's structure and ground state.", "The magnetic order is undecided, since a rougher run with opposed spins, which are slight within the atomic spheres, ended near or below parallel spins and wasn't followed up.", "The crystal's carriers and moments are those of holes in its anions' p bands. A functional without exact exchange spreads such holes too far, and so can a hybrid on the same symmetric structure. A real crystal would probably trap them, on single anions or in bonds between two, and not be a magnetic metal."]}, "run_times": {"this_property": ["r²SCAN single point with band energies, 5 runs (19 atoms, 7×7×7 k-mesh, spin-polarised): from 16 s (bands at 72 k-points) to 87 s (bands at 320 k-points) on 16 vCPUs, summing to 3.7 min.", "BoltzTraP2, band interpolation and Boltzmann transport, 3 runs (19 atoms, 30 bands): from 8 s (16 irreducible k-points) to 11 s (72 irreducible k-points) on 4 vCPUs (AMD EPYC), summing to 27 s.", "Together these used 61 vCPU-minutes."]}}